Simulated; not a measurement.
{"formula": "BeCoSi2O6", "space_group": "Ibam", "property": "electric field gradients and quadrupole couplings", "method": {"name": "r²SCAN+U (U = 2.3 eV on Co)", "program": "dft", "known_error": "In our tests on 74 crystals, none a known magnet or with a U, 83 quadrupole couplings lay typically 10% from the measured ones, but small ones can be far off, and in four salts with nearly degenerate d orbitals Fe's Mössbauer splittings were mostly 1.6 to 3 times too large."}, "notes": ["The gradients are for atoms at rest. Vzz is the tensor's principal value of largest size. A coupling is the size of eQVzz/h, for the isotope's tabulated quadrupole moment Q (Stone, IAEA, INDC(NDS)-0833, 2021). A site's number counts its element's sites in the structure's order.", "The gradients are those of the magnetic state, whose order, uneven filling of the orbitals or slight distortion can give a site a gradient or an asymmetry that the structure's symmetry forbids. Where it makes a site's atoms differ, the largest is given. An NQR line leaves out the hyperfine field of that order, which would split it.", "The remaining notes are on the crystal's structure and ground state.", "In our tests on oxides, the gap in r²SCAN with a U missed measured ones by 0.5 eV on average, and was about as often too wide as too narrow.", "r²SCAN+U can choose the wrong magnetic order, or give one to a crystal that really has none."], "caution": "Some of these results are doubtful; see the notes after them.", "values": {"sites": {"Be": {"Vzz_1e21_V_per_m2": -0.06, "asymmetry": 0.15, "isotope": "9Be", "quadrupole_coupling_size_MHz": 0.076, "highest_NQR_line_MHz": 0.038}, "Co": {"Vzz_1e21_V_per_m2": -8.95, "asymmetry": 0.09, "Vzz_axis": "along a", "isotope": "59Co", "quadrupole_coupling_size_MHz": 90.9, "highest_NQR_line_MHz": 19.5}, "Si": {"Vzz_1e21_V_per_m2": -1.5, "asymmetry": 0.85}, "O1": {"Vzz_1e21_V_per_m2": 9.27, "asymmetry": 0.24, "isotope": "17O", "quadrupole_coupling_size_MHz": 5.74, "highest_NQR_line_MHz": 1.7}, "O2": {"Vzz_1e21_V_per_m2": -5.63, "asymmetry": 0.92, "isotope": "17O", "quadrupole_coupling_size_MHz": 3.48, "highest_NQR_line_MHz": 0.933}}}, "structure": {"cell": {"a": 5.194, "b": 10.642, "c": 8.894}, "sites": [["Be", "4a", 0, 0, 0.25], ["Co", "4b", 0.5, 0, 0.25], ["Si", "8j", 0.2281, 0.1652, 0], ["O", "8j", 0.0175, 0.2769, 0], ["O", "16k", 0.2039, 0.0809, 0.1504]], "relaxed_in": "r²SCAN+U (U = 2.3 eV on Co)", "starting_structure": "a calculated one from the Alexandria database"}, "ground_state": {"method": "r²SCAN+U", "program": "dft", "energy_above_hull_meV_per_atom": 16, "magnetic_order": "antiferromagnetic"}, "notes_on_the_results": {"notes": ["By Löwdin's projections, Co's d orbitals hold 7.21 electrons, and dxy + dx²−y² − (dxz + dyz)/2 − dz² is −0.03, with z along the axis of Vzz. These counts move charge from anions to cations, so they compare only between sites with like neighbours, and to about 0.03 electron. A positive imbalance makes Vzz more positive, but uneven p orbitals, which aren't counted, often outweigh it.", "Where the asymmetry is near 1, Vzz's sign and axis say little.", "The remaining notes are on the crystal's structure and ground state.", "The electrons with a U may settle in several states, and this is the lowest that a search found in this cell."]}, "run_times": {"this_property": ["r²SCAN+U single point with electric field gradients (20 atoms, 192 k-points, spin-polarised): 17 s on 16 vCPUs (AMD EPYC).", "r²SCAN+U single point (20 atoms, 192 k-points, spin-polarised): 35 s on 16 vCPUs (Intel Xeon).", "Together these used 14 vCPU-minutes."]}}